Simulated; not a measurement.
{"formula": "NaCuTiS3", "space_group": "Pnma", "property": "point defect", "of": {"defect": "Ho on Na's site"}, "method": {"name": "DD-RSH-CAM supercell at one k-point, with the atoms held where r²SCAN left them after a search in PBEsol, and corrected for its size, with the 4f electrons of Ho held in the core, as many as Ho³⁺ has", "program": "Our DFT code for the hybrid's energies, with VASP 6.6.1 for the search and the defect's orbitals, our DFT code for the band gap and the permittivities, our DFT code for the step to the valence-band top, and pydefect 0.10.1 for the correction", "known_error": "This sort of defect wasn't checked systematically, but donors' levels deeper than 0.1 eV were 0.4 eV from measured ones on average, and anion vacancies' 0.2 eV; any level at which the 4f shell of Ho gains or loses an electron is missing, and so is any charge that needs one. Any check of this hybrid's levels against measurement, here or in the notes, used r²SCAN's step from the supercell's highest filled level to the valence-band top. None was repeated with the hybrid's own step, which is used here. That step is calculated in our DFT code. Those checks against measurement, and any on this hybrid's levels in the notes, took its energies from VASP, and weren't repeated with our DFT code's, which are used here."}, "notes": ["Only the nearest neighbours are listed, so longer bonds may be left out.", "The remaining notes are on the crystal's structure and ground state.", "r²SCAN puts Cu's and Ag's filled d levels too high, so such a compound's gap is typically 0.6 to 1.1 eV too narrow, and can close."], "caution": "Some of these results are doubtful; see the notes after them.", "structure": {"cell": {"a": 12.886, "b": 3.572, "c": 9.587}, "sites": [["Na", "4c", 0.234, 0.25, 0.0421], ["Cu", "4c", 0.4885, 0.25, 0.5947], ["Ti", "4c", 0.0116, 0.25, 0.3258], ["S", "4c", 0.0948, 0.25, 0.5653], ["S", "4c", 0.3665, 0.25, 0.761], ["S", "4c", 0.401, 0.25, 0.3728]], "relaxed_in": "r²SCAN", "starting_structure": "a calculated one from the Materials Project"}, "values": {"host_band_gap_eV": 1.23, "stable_charges": [2, 1, 0], "further_charges_may_be_stable": true, "transition_levels": [{"charges": "+2/+1", "above_valence_band_eV": 0.87, "below_conduction_band_eV": 0.36}, {"charges": "+1/0", "above_valence_band_eV": null, "below_conduction_band_eV": null}]}, "ground_state": {"method": "r²SCAN", "program": "our DFT code", "energy_above_hull_meV_per_atom": 0, "magnetic_order": "none"}, "notes_on_the_results": {"notes": ["Those differ slightly, which adds to the error of any difference between the runs, and can by itself fail a check.", "Charges from +2 to 0 were calculated, in a supercell of 72 atoms whose images lie 9.6 Å apart. There, at one mean-value k-point, away from Γ, VASP relaxed ten defect structures with PBEsol, and then, with r²SCAN, the best at each charge that the defect held. A relaxation stops, often at its first step in the second functional, once it is predicted to gain under 4 meV more in the first or 8 meV in the second, and that gain is counted. One that runs out of steps may have up to 50 meV left. The size correction (after Kumagai and Oba) uses a static permittivity of 10 to 74 by axis, from our DFT code's perturbation theory with r²SCAN. That functional gives this crystal a direct gap of only 0.29 eV, so the permittivity is a rough one, from a coarse k-mesh that avoids the points of high symmetry.", "VASP then ran DD-RSH-CAM on two of the defect's structures and on the perfect cell, with the atoms held. Those are the states that were stable in r²SCAN or might become so, and the hybrid hasn't tested any other charge. The valence-band top is the perfect cell's highest level, moved by DD-RSH-CAM's own step from its k-point to the true top, and the gap of 1.2 eV is DD-RSH-CAM's by our DFT code. The step from the perfect cell's highest filled level to the valence-band top is 0.27 eV, by two DD-RSH-CAM runs in our DFT code on r²SCAN's structures: the perfect supercell at its one k-point, and the crystal's own cell on a k-mesh. Having only one k-point shifts that level, usually downwards through the exact exchange, and counting the step from it cancels that error. DD-RSH-CAM's share of exact exchange falls from 100% at short range to 10% at long range, which is the inverse of the crystal's electronic permittivity, and is half way between at 0.4 Å. Where a band edge is made of d levels whose shell isn't full, DD-RSH-CAM's gap can be far too wide: by 1 to 3 eV in the monoxides from MnO to NiO (Liu et al., 2020, J. Phys.: Condens. Matter 32, 015502). In our tests it is 0.7 eV too wide in TiO₂, whose shell is empty, and in LiCoO₂, whose cobalt has no moment, it is 6.5 eV where HSE06 gives 4.2. In our tests DD-RSH-CAM gives Cu₂O its measured gap, but makes those of CuCl, CuBr and CuI 0.5 to 0.8 eV too wide. Our DFT code then ran each of VASP's DD-RSH-CAM supercells again, with its own PAW files, starting from VASP's spins, and sought no other spin. The hybrid's energies and forces, the potentials for its size corrections and the perfect cell's levels are all our DFT code's. VASP's runs give only the shapes and heights of the defect's orbitals, which decide whether a state counts, and the atoms' shares of the spin.", "As the Fermi level rises through the gap, the defect's charge goes from +2 to +1, then 0. (+2/+1) lies 0.87 eV above the valence-band top and 0.36 eV below the conduction-band bottom. (+1/0) isn't settled: at a charge of 0, a further electron may well be held like the one before it, but this method can't show by how much. It isn't known whether the defect can turn negative.", "Counting from the valence-band top, the study from r²SCAN's energies, in HSE06's gap of 1.0 eV, has (+2/+1) not settled; (+1/0) not settled. Not all of that study's levels are settled.", "At a charge of +2, it has 7 S at 2.77 to 3.12 Å and 3 Cu at 3.35 Å, where Na had 7 S at 2.85 to 3.19 Å and 3 Cu at 3.42 Å. At a charge of +1, with one unpaired electron and 88% of the atoms' spin on one Ti, it has 7 S at 2.76 to 3.13 Å and 3 Cu at 3.29 Å, where Na had 7 S at 2.85 to 3.19 Å and 3 Cu at 3.42 Å.", "At a charge of +1, DD-RSH-CAM leaves a force of 0.9 eV/Å, net of any in the perfect cell, on an atom, so that state might gain up to some tenths of an eV by relaxing.", "The 4f electrons of Ho are held in the core, so any band edge, level or trapping that they would bring is left out. Not every starting structure settled in the search for a distortion that traps an electron at a charge of +2, so a lower state at a charge of +1 may have been missed."]}, "run_times": {"this_property": ["Our DFT code, r²SCAN DFPT permittivity and Born charges with their ground state (24 atoms, 96 k-points, further k-points of its own for the field's response): 2.9 min on 16 vCPUs (AMD EPYC).", "Our DFT code, RPA@r²SCAN dielectric matrix at one q-point with its ground state (24 atoms, 3 k-points, 1,840 empty bands, 150 eV screening cutoff): 2.7 min on 16 vCPUs (Intel Xeon).", "Our DFT code, DD-RSH-CAM single point (24 atoms, 48 k-points): 4.4 min on 32 vCPUs (Intel Xeon).", "Our DFT code, DD-RSH-CAM's screened stand-in single point with band energies (24 atoms, 48 k-points, bands at 1 k-point): 97 s on 32 vCPUs (AMD EPYC).", "Our DFT code, r²SCAN single point (24 atoms, 20 k-points): 12 s on 4 vCPUs (AMD EPYC).", "Our DFT code, HSE06 single point with band energies, 2 runs (24 atoms, 48 k-points): 2.6 min (bands at 1 k-point) and 3.3 min (bands at 5 k-points) on 32 vCPUs (AMD EPYC).", "Our DFT code, HSE06 single point (24 atoms, 48 k-points): 2.5 min on 32 vCPUs (AMD EPYC).", "Our DFT code, r²SCAN single point with band energies (24 atoms, 48 k-points, bands at 4 k-points): 13 s on 4 vCPUs (AMD EPYC).", "Our DFT code, r²SCAN DFPT permittivity and Born charges with their ground state (24 atoms, 24 k-points): 6.5 min on 16 vCPUs (AMD EPYC).", "Our DFT code, r²SCAN DFPT Γ-point phonons with their ground state (24 atoms, 24 k-points): 51 min on 16 vCPUs (AMD EPYC).", "pydefect, finite-size charge corrections, 14 runs: 2 to 5 s each on 4 vCPUs, summing to 49 s.", "Our DFT code, DD-RSH-CAM single point of the perfect supercell for the step to the valence-band top (72 atoms, 1 k-point): 47 s on 16 vCPUs (Intel Xeon).", "Our DFT code, DD-RSH-CAM single point with band edges for the step to the valence-band top (24 atoms, 42 k-points): 87 s on 16 vCPUs (Intel Xeon).", "Our DFT code, DD-RSH-CAM single point of a supercell, 3 runs (72 atoms, 1 k-point): from 10 min to 28 min (spin-polarised) on 4 vCPUs (Intel Xeon), summing to 52 min.", "Its runs, timed or not, include those on the perfect crystal, and the semilocal search for the defect's structures."]}}